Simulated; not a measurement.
{"formula": "C12H14FeN2O2S2", "space_group": "P-1", "property": "Mössbauer parameters", "of": {"nucleus": "57Fe"}, "method": {"name": "r²SCAN+rVV10", "program": "dft", "known_error": "In our tests its isomer shifts missed 37 measured ones by 0.07 mm/s on average, and its splittings were typically a quarter off, but far more in FeSi, FeP and FeSe and where d orbitals are nearly degenerate."}, "notes": ["The parameters are for atoms at rest. Velocities are for the γ ray of 14.41 keV. The splitting has the sign of eQVzz, for the excited level's tabulated quadrupole moment Q of +160 mb (Stone, IAEA, INDC(NDS)-0833, 2021).", "The isomer shift is against α-iron, at room temperature, from the density at the nucleus by a straight line that is fitted to the measured shifts of 37 sites.", "The remaining notes are on the crystal's structure and ground state.", "In a crystal of molecules, the gap in r²SCAN+rVV10 was typically 35 to 45% narrower than by G₀W₀ in our tests."], "structure": {"cell": {"a": 7.009, "b": 7.359, "c": 13.428, "alpha": 90.08, "beta": 95.41, "gamma": 109.66}, "sites": [["N", "2i", 0.1604, 0.0462, 0.172], ["N", "2i", 0.1783, 0.2672, 0.3351], ["H", "2i", 0.0217, 0.6925, -0.0064], ["H", "2i", -0.0054, 0.5237, 0.2258], ["H", "2i", 0.1011, 0.751, 0.7449], ["H", "2i", 0.0628, 0.467, 0.4], ["H", "2i", 0.1237, 0.9279, 0.656], ["H", "2i", 0.092, 0.1685, 0.4775], ["H", "2i", 0.1194, 0.8887, 0.3776], ["H", "2i", 0.2155, 0.7198, 0.2671], ["H", "2i", 0.2926, 0.9401, 0.4878], ["H", "2i", 0.3181, 0.3592, 0.9457], ["H", "2i", 0.3228, 0.9515, 0.0747], ["H", "2i", 0.3409, 0.1526, 0.8037], ["H", "2i", 0.3294, 0.5494, 0.3929], ["H", "2i", 0.3561, 0.2891, 0.4721], ["Fe", "2i", 0.3928, 0.2652, 0.2412], ["C", "2i", 0.0057, 0.7817, 0.0541], ["C", "2i", 0.0216, 0.9848, 0.7939], ["C", "2i", 0.028, 0.8498, 0.7126], ["C", "2i", 0.1732, 0.928, 0.0983], ["C", "2i", 0.1831, 0.2468, 0.9121], ["C", "2i", 0.155, 0.5634, 0.2544], ["C", "2i", 0.1966, 0.1304, 0.8338], ["C", "2i", 0.1824, 0.4694, 0.3522], ["C", "2i", 0.2197, 0.1848, 0.4328], ["C", "2i", 0.2555, -0.0032, 0.416], ["C", "2i", 0.4119, 0.5539, 0.6905], ["C", "2i", 0.4449, 0.7397, 0.8481], ["O", "2i", 0.2797, 0.4367, 0.6452], ["O", "2i", 0.3379, 0.7408, 0.908], ["S", "2i", 0.2934, 0.4992, 0.1589], ["S", "2i", 0.4719, 0.0418, 0.343]], "relaxed_in": "r²SCAN+rVV10", "starting_structure": "a measured one from the Crystallography Open Database"}, "values": {"sites": {"Fe": {"isomer_shift_mm_per_s": -0.11, "quadrupole_splitting_mm_per_s": 0.73, "Vzz_1e21_V_per_m2": 4.32, "asymmetry": 0.24, "Vzz_axis": "at 16° to its shortest bond (to C)"}}}, "ground_state": {"method": "r²SCAN+rVV10", "program": "dft", "energy_above_hull_meV_per_atom": 211, "magnetic_order": "none"}, "notes_on_the_results": {"notes": ["By Löwdin's projections, Fe's d orbitals hold 6.78 electrons, and dxy + dx²−y² − (dxz + dyz)/2 − dz² is +0.23, with z along the axis of Vzz. These counts move charge from anions to cations, so they compare only between sites with like neighbours, and to about 0.03 electron. A positive imbalance makes Vzz more positive, but uneven p orbitals, which aren't counted, often outweigh it.", "The remaining notes are on the crystal's structure and ground state.", "Its volume ends 6% smaller than in the measured structure from which it began. The calculation leaves out thermal and zero-point expansion."]}, "run_times": {"this_property": ["r²SCAN+rVV10 single point with electric field gradients (66 atoms, 80 k-points): 55 s on 16 vCPUs (Intel Xeon).", "r²SCAN+rVV10 single point (66 atoms, 80 k-points): 2.2 min on 16 vCPUs (Intel Xeon).", "Together these used 50 vCPU-minutes."]}}